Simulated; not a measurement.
{"material": "amorphous C₈₃N₉Si₈ at 2.609 g/cm³", "nominal_atomic_percent": {"C": 83.0, "N": 9.0, "Si": 8.0}, "how_its_cells_were_made": "Learned potentials (NEPs) cooled 6 melts of about 99 atoms (starting temperature 4600 to 5200 K) at 10 to 670 K/ps, at the stated density. Of several coolings of each, the amorphous one of lowest energy was annealed by the learned potential PET-MAD. The amorphous ones were 5 from NEP89. VASP, in r²SCAN+rVV10 without spin, then relaxed each glass's atoms at 0 K. Springs hindered gas molecules from forming while it was hot. The density is an input. So fast a quench leaves far more dangling bonds than a real film has, and the composition may really crystallise or unmix.", "remarks": ["Some of these results are doubtful; see the notes after them."], "cell": "Number 1 of 5. One cell's values scatter about the glass's.", "atoms_in_the_cell": {"C": 81, "N": 8, "Si": 8}, "structure": {"method": "A learned potential's quench, last relaxed in r²SCAN+rVV10 by our DFT code.", "cubic_cell_side_angstrom": 9.411, "positions_angstrom": {"C": [[3.5, 0.64, 9.37], [8.12, 0.6, 8.25], [0.81, 6.51, 2.49], [3.39, 5.92, 7.0], [6.13, 6.32, 3.21], [6.47, 4.03, 5.91], [3.35, 1.32, 4.42], [2.24, 2.12, 4.54], [3.35, 2.42, 7.36], [8.47, 5.34, 5.91], [5.58, 3.31, 6.76], [5.21, 7.36, 6.87], [3.61, 6.42, 5.38], [0.47, 7.96, 2.67], [5.38, 1.92, 8.66], [4.46, 5.12, 4.71], [0.42, 7.19, 6.61], [3.22, 6.56, 1.06], [1.19, 0.18, 0.67], [1.34, 0.98, 7.19], [7.47, 3.04, 8.57], [8.44, 1.54, 6.09], [4.62, 5.6, 3.14], [8.38, 7.84, 3.22], [4.49, 6.38, 7.65], [5.98, 0.05, 5.22], [9.16, 1.99, 3.98], [7.21, 5.19, 0.61], [2.0, 5.82, 3.24], [0.91, 3.77, 2.65], [0.2, 8.81, 1.37], [4.18, 3.22, 6.44], [3.35, 6.37, 2.71], [2.55, 3.55, 4.45], [1.63, 9.17, 7.87], [9.36, 5.78, 1.72], [0.51, 0.91, 5.96], [8.86, 3.03, 6.49], [7.89, 6.17, 4.94], [7.24, 7.03, 2.38], [1.26, 7.82, 7.55], [4.04, 1.58, 8.31], [4.68, 8.79, 5.0], [7.95, 6.07, 1.42], [7.96, 1.47, 4.66], [7.72, 8.99, 9.15], [6.68, 5.81, 4.34], [0.19, 5.76, 6.62], [0.67, 9.1, 5.26], [2.19, 5.47, 7.94], [9.26, 2.84, 2.91], [7.86, 4.08, 9.38], [2.65, 6.79, 4.19], [4.55, 7.56, 5.65], [6.62, 0.37, 2.8], [6.63, 8.25, 8.71], [6.19, 8.23, 7.35], [7.46, 8.56, 2.32], [6.65, 9.2, 6.45], [9.31, 7.93, 5.52], [6.14, 2.81, 7.94], [1.84, 4.35, 3.51], [7.67, 0.64, 6.94], [2.33, 9.06, 9.26], [3.68, 3.92, 5.2], [1.86, 2.33, 7.28], [8.44, 1.9, 8.78], [0.02, 2.28, 0.23], [0.6, 4.49, 1.34], [8.45, 7.39, 4.61], [8.99, 3.57, 0.78], [0.84, 3.39, 6.96], [1.05, 4.8, 7.2], [1.15, 1.59, 0.68], [0.88, 1.7, 4.75], [7.95, 4.04, 6.11], [8.28, 8.89, 1.11], [5.88, 4.94, 5.09], [6.85, 0.75, 4.26], [2.48, 7.52, 0.11], [1.87, 6.91, 8.45]], "N": [[3.41, 9.35, 4.56], [5.56, 2.9, 2.6], [8.27, 3.0, 1.99], [5.92, 1.38, 0.39], [5.8, 5.15, 0.64], [3.45, 3.71, 0.95], [5.16, 0.18, 2.56], [5.66, 7.91, 0.27]], "Si": [[1.89, 8.47, 4.12], [6.81, 2.0, 1.8], [2.89, 2.06, 1.16], [4.99, 9.4, 0.84], [4.87, 4.26, 1.82], [4.33, 1.7, 2.93], [4.82, 6.45, 0.07], [2.35, 4.91, 0.4]]}}, "density": {"method": "It's an input.", "g_per_cm3": 2.61}, "pressure": {"method": "The static pressure at that density, in r²SCAN+rVV10 by our DFT code.", "known_error": "It was within 1.5 GPa of VASP's in 19 films. It depends on the quench, and isn't a prediction of a deposited film's stress.", "gpa": -0.9}, "thermal_conductivity": {"method": "Calculated by the harmonic theory of Allen and Feldman, in r²SCAN+rVV10 without spin, by our plane-wave PAW DFT code. That relaxed the cell's atoms again at its volume, to 0.003 eV/Å, and found its force constants by perturbation theory, at 500 eV and the k-point (¼, ¼, ¼). They were interpolated to 4×4×4 wavevectors. The long-ranged forces of the Born charges are left out in this cell, where the filled and empty levels at that k-point, which may be a defect's, lie within 0.5 eV, and the levels there are smeared by 0.05 eV. A mode's diffusivity sums its couplings to the others by the heat flux, and we gave that sum's delta function a Gaussian's standard deviation of 2.6 meV, which is four spacings of the lower half of the modes. The modes have Bose–Einstein statistics, and the structure is frozen at every temperature. Anharmonicity, the long free paths of sound waves, any electrons' heat and a film's interfaces are left out.", "known_error": "It failed its check, and can read far too low. For 17 films of silicon nitride, silicon and carbon at room temperature, it gave a median 0.7 of the measured value, and 0.4 to 1.0 for eight in ten. It told them apart no better than one constant does. Hydrogenated silicon came out at a third of the measured value, and a bulk diamond-like carbon at under a tenth. Three carbon films read 0.8 to 1.5 at room temperature, and 0.4 to 0.9 at 100 K.", "cautions": ["Some of these results are doubtful; see the notes after them."], "at_300_k_w_per_m_k": 1.71, "along_x_y_and_z_at_300_k_w_per_m_k": [1.99, 1.71, 1.43], "by_temperature_w_per_m_k": {"100 K": 0.462, "150 K": 0.821, "200 K": 1.16, "250 K": 1.46, "300 K": 1.71, "400 K": 2.08, "500 K": 2.32, "600 K": 2.48}, "notes_on_the_results": {"cautions": ["In this cell, halving or doubling the Gaussian changes the value at 100 K by 27%."]}}, "notes_on_the_results": {"remarks": ["1 of the 6 melts ended with crystallites or stacked layers, and is left out."]}, "run_times": ["r²SCAN+rVV10 relaxation, perturbation theory and Allen–Feldman sums in our DFT code (97 atoms): 307 s on 16 vCPUs (AMD EPYC)."]}